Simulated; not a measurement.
{"material": "amorphous Hf₄₂Nb₃₅La₁₈Si₅ oxide", "nominal_atomic_percent": {"Hf": 13.61, "La": 5.83, "Nb": 11.35, "O": 67.59, "Si": 1.62}, "how_its_cells_were_made": "The learned potential PET-MAD-S 1.6 cooled 6 melts of about 101 atoms (starting temperature 4300 to 4500 K) at 94 to 99 K/ps, with its pressure corrected to DFT's, to 45% of their starting temperature, and then to 300 K in a few ps. VASP, in r²SCAN+rVV10 without spin, then relaxed each glass's atoms and volume at 0 K. Springs kept the hot anions from pairing. So fast a quench leaves more disorder than a real glass has, and the composition may really crystallise or unmix.", "cell": "Number 3 of 6. One cell's values scatter about the glass's.", "atoms_in_the_cell": {"Hf": 13, "La": 7, "Nb": 11, "O": 68, "Si": 2}, "structure": {"method": "A learned potential's quench, last relaxed in r²SCAN+rVV10 by our DFT code.", "cubic_cell_side_angstrom": 11.054, "positions_angstrom": {"Hf": [[1.27, 4.15, 2.96], [1.46, 1.41, 7.3], [9.44, 9.87, 0.37], [2.65, 6.01, 9.41], [2.86, 8.55, 6.69], [0.11, 1.35, 1.68], [0.05, 6.89, 0.61], [7.09, 0.62, 1.75], [10.3, 1.35, 9.52], [3.22, 10.52, 1.47], [7.24, 1.18, 9.18], [5.6, 9.51, 10.72], [4.66, 0.43, 7.58]], "La": [[1.53, 8.12, 3.3], [10.29, 6.54, 5.71], [4.63, 2.8, 4.2], [1.53, 9.53, 9.59], [9.52, 4.62, 9.15], [7.63, 6.54, 0.92], [5.15, 9.6, 4.09]], "Nb": [[2.85, 2.98, 0.37], [6.76, 8.83, 7.24], [2.99, 5.53, 5.86], [2.06, 0.46, 4.29], [6.27, 3.56, 0.71], [9.8, 3.29, 5.26], [4.29, 6.72, 1.76], [10.51, 9.86, 6.44], [6.64, 6.35, 4.75], [4.38, 3.59, 8.41], [7.45, 0.52, 5.51]], "O": [[4.18, 7.0, 5.94], [6.5, 8.72, 9.06], [2.14, 5.3, 7.48], [1.68, 7.0, 5.49], [0.73, 6.1, 9.99], [3.64, 8.71, 2.33], [2.93, 7.83, 8.59], [2.49, 1.14, 0.51], [0.56, 2.57, 8.7], [5.39, 0.11, 9.44], [3.28, 1.92, 8.16], [9.81, 2.54, 0.22], [10.23, 3.13, 2.65], [4.27, 4.04, 6.57], [10.33, 8.63, 9.86], [8.76, 2.37, 8.66], [2.64, 3.93, 9.79], [7.3, 4.41, 10.47], [5.27, 10.73, 1.41], [7.01, 0.1, 3.67], [7.11, 1.75, 0.05], [5.92, 4.72, 4.58], [3.26, 3.64, 2.08], [1.03, 3.26, 1.01], [5.5, 0.96, 5.7], [2.79, 1.61, 5.58], [5.61, 7.75, 0.62], [8.17, 2.22, 4.95], [3.74, 0.48, 3.31], [1.15, 8.51, 0.86], [3.57, 9.66, 10.77], [6.93, 11.02, 7.46], [9.47, 8.0, 1.24], [8.37, 6.2, 4.23], [8.93, 8.76, 7.59], [4.91, 9.41, 6.79], [4.6, 5.32, 8.98], [5.55, 5.21, 1.51], [1.22, 1.98, 3.37], [0.74, 6.01, 2.29], [1.33, 10.67, 2.56], [0.14, 0.07, 8.19], [2.56, 4.22, 4.55], [5.93, 7.4, 3.36], [10.18, 6.56, 7.97], [8.47, 6.86, 9.75], [5.96, 2.29, 2.25], [7.45, 9.9, 0.63], [9.33, 0.34, 1.84], [9.79, 5.14, 0.63], [7.22, 9.52, 5.44], [3.15, 6.35, 0.36], [2.79, 10.57, 7.61], [4.73, 3.0, 10.73], [9.23, 4.42, 6.55], [10.45, 8.83, 4.92], [2.78, 9.6, 4.86], [5.86, 2.42, 8.2], [0.07, 0.13, 11.02], [8.77, 10.98, 9.77], [0.01, 2.36, 6.1], [3.28, 6.34, 3.24], [6.86, 7.06, 6.58], [9.17, 0.15, 6.23], [10.97, 4.63, 4.52], [0.76, 0.01, 5.66], [0.8, 8.77, 7.26], [7.93, 3.92, 1.86]], "Si": [[9.43, 3.71, 1.33], [9.44, 7.74, 8.81]]}}, "density": {"method": "The volume that VASP's r²SCAN+rVV10 gave after the learned potential's quench.", "known_error": "It was 4% from the measured density (root mean square) in 45 oxide glasses and dense films.", "g_per_cm3": 6.71}, "thermal_conductivity": {"method": "Calculated by the harmonic theory of Allen and Feldman, in r²SCAN+rVV10 without spin, by our plane-wave PAW DFT code. That relaxed the cell's atoms again at its volume, to 0.003 eV/Å, and found its force constants by perturbation theory, at 500 eV and Γ. They were interpolated to 4×4×4 wavevectors, with the long-ranged forces of the Born charges. A mode's diffusivity sums its couplings to the others by the heat flux, and we gave that sum's delta function a Gaussian's standard deviation of 1.1 meV, which is four spacings of the lower half of the modes. The modes have Bose–Einstein statistics, and the structure is frozen at every temperature. Anharmonicity, the long free paths of sound waves, any electrons' heat and a film's interfaces are left out.", "known_error": "It usually reads low, and it failed its check on films. For about 55 bulk oxide glasses at room temperature, it gave a median 0.8 of the measured value, and 0.65 to 1.1 for eight in ten. About a quarter of those were measured as diffusivities, which we multiplied by our own heat capacities. For 19 oxide and nitride films the median was 0.8 too, but that range was 0.5 to 1.6, and it predicted the changes between one laboratory's films no better than assuming none. In–Zn and In–Ga–Zn oxides read 0.45 to 0.75, and no oxide of Hf or Zr could be checked. Other temperatures are nearly unchecked, and the cold values can be much lower still, as Si₃N₄'s was at 100 K.", "cautions": ["Some of these results are doubtful; see the notes after them."], "at_300_k_w_per_m_k": 0.787, "along_x_y_and_z_at_300_k_w_per_m_k": [0.84, 0.783, 0.737], "by_temperature_w_per_m_k": {"100 K": 0.402, "150 K": 0.548, "200 K": 0.654, "250 K": 0.731, "300 K": 0.787, "400 K": 0.857, "500 K": 0.896, "600 K": 0.92}, "notes_on_the_results": {"cautions": ["In this cell, some interpolated modes away from Γ are imaginary, and are left out."]}}, "dielectric_response": {"method": "Perturbation theory in r²SCAN+rVV10 by our DFT code, on a shifted 2×2×2 mesh, with the ions' part from the harmonic modes at Γ. One soft mode can dominate that part in a cell.", "known_error": "These weren't themselves checked against measurements. In 356 oxide cells both constants were a median 2% above those of a method in VASP, whose static constant erred by about 25% against measured oxides. That one was 1.6 to 1.8 times too high for five of nine films with much La or Zr, and only 0.4 to 0.6 of the four highest measured constants, those of Nb₂O₅, SrTa₂O₆, LaLuO₃ and a bismuth borate.", "electronic_dielectric_constant": 4.39, "static_dielectric_constant": 25.1, "mean_born_charges_e": {"Hf": 5.15, "La": 4.36, "Nb": 5.87, "O": -2.49, "Si": 3.56}}, "run_times": ["r²SCAN+rVV10 relaxation, perturbation theory with a field and Allen–Feldman sums in our DFT code (101 atoms): 808 s on 16 vCPUs (AMD EPYC)."]}